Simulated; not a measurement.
{"material": "GaN with Mg on 16.7% of the cation sites and Hf on 16.7% of the cation sites, stress-free", "series": ["GaN with 8 Mg on cation sites and 8 X on cation sites, in a cell of 48 formula units, stress-free: the element X changes", "GaN with n Mg on cation sites and n Hf on cation sites, in a cell of 48 formula units, stress-free: the number n changes", "GaN with 8 X on cation sites and 8 Hf on cation sites, in a cell of 48 formula units, stress-free: the element X changes"], "method": "Plane-wave PAW DFT in our DFT code, with static nuclei, in a neutral periodic cell of 48 formula units, Ga32Mg8Hf8N48. Structures were searched with the learned potential PET-MAD, which also proposed the steps, and relaxed on r²SCAN+rVV10's forces at the k-point (¼, ¼, ¼). Values in r²SCAN, PBEsol and LDA are each relaxed again in that functional, on its own lattice, and HSE06's are single points on the r²SCAN+rVV10 structures. Energies, gaps and charges are taken on four k-points that include Γ, after a search for lower electronic states, which also tries spin in the main method, and in the others if the gap is narrow. A gap is between the last filled and the first empty level there, a defect's included. The smooth cutoff is centred at 570 eV, or 510 eV in HSE06. The cell's size and c/a are free, and it keeps its hexagonal or cubic shape. The cations are in one fixed quasi-random arrangement. Coordinations are Hoppe's effective ones, with their weighted bond lengths. The layered structure is the wurtzite's own cell, relaxed with each column's mean buckling held at zero, so it needn't be a minimum. Rock salt and zinc blende have a quasi-random arrangement of their own. Two cells' levels are lined up by the mean electrostatic potential at their N atoms. There is no vibrational, surface or interface energy.", "known_errors": ["The checks against measurements give mean differences, for r²SCAN+rVV10 unless another method is named. Our marks were set beforehand. A value's is in brackets, and changes between compositions or stresses have to be within 50% of their size, with 80% going the right way.", "The lattice constant a, against AlScN and GaScN films: 0.8% off on 13 values (mark 1%); the changes are 31% off; 9 of 9 go the right way. This met our marks.", "The ratio c/a, against AlScN, AlBN, GaScN and ZnMgO films: 0.9% off on 20 values (mark 1.5%); the changes are 33% off; 12 of 12 go the right way. This met our marks.", "The HSE06 gap, against AlScN, AlBN, AlYN and ZnMgO films: 12% off on 13 values (mark 10%); the changes are 39% off; 7 of 8 go the right way. This missed our marks.", "The dopant's share past which rock salt is lower than wurtzite, against where it first appears in films: 33% off on 4 values (mark 25%). This missed our marks. It's 49% against 35 to 40% in AlScN, 37% against 58% in ZnMgO, and 19% against 30% in AlCrN.", "Other dopants weren't checked, nor the effects of vacancies or strain.", "VASP's r²SCAN+rVV10 differs by 1% on 7 energies (of 339 meV per formula unit on average).", "In undoped crystals, on 33 energies (of 350 meV per formula unit on average), the differences from the RPA are 3% for r²SCAN+rVV10, 5% for r²SCAN, 9% for PBEsol, 6% for LDA and 4% for HSE06.", "A doped cell's stress-free phases are searched twice, the second time harder. So a lower form may remain.", "Another quasi-random arrangement of the dopants changed 36 energies between phases by 5% on average, and 27 meV per formula unit at most."], "energy_over_the_wurtzite_phase_meV_per_formula_unit": {"layered hexagonal (held flat)": {"r²SCAN+rVV10": 230.2, "r²SCAN": 240.9, "PBEsol": 214.7, "LDA": 218.6, "HSE06": 235.7, "methods_agree_on_the_sign": "yes"}, "rock salt": {"r²SCAN+rVV10": 394.3, "r²SCAN": 449.5, "PBEsol": 370.4, "LDA": 369.4, "HSE06": 448.2, "methods_agree_on_the_sign": "yes"}, "zinc blende": {"r²SCAN+rVV10": 26.1, "r²SCAN": 26.1, "PBEsol": 22.5, "LDA": 21.7, "HSE06": 31.7, "methods_agree_on_the_sign": "yes"}}, "lowest_of_these": {"r²SCAN+rVV10": "wurtzite", "r²SCAN": "wurtzite", "PBEsol": "wurtzite", "LDA": "wurtzite", "HSE06": "wurtzite"}, "changes": {"from": "GaN, stress-free", "the layered hexagonal (held flat) phase's energy over the wurtzite phase's, in meV per formula unit": {"r²SCAN+rVV10": -260.0, "r²SCAN": -254.5, "PBEsol": -253.4, "LDA": -268.4, "HSE06": -254.0, "methods_agree_on_the_sign": "yes"}, "the rock salt phase's energy over the wurtzite phase's, in meV per formula unit": {"r²SCAN+rVV10": -497.0, "r²SCAN": -497.6, "PBEsol": -490.1, "LDA": -511.2, "HSE06": -506.9, "methods_agree_on_the_sign": "yes"}, "the zinc blende phase's energy over the wurtzite phase's, in meV per formula unit": {"r²SCAN+rVV10": 12.4, "r²SCAN": 12.1, "PBEsol": 10.9, "LDA": 10.9, "HSE06": 12.8, "methods_agree_on_the_sign": "yes"}, "the wurtzite phase's gap, in eV": {"r²SCAN+rVV10": -0.27, "r²SCAN": -0.26, "PBEsol": -0.26, "LDA": -0.32, "HSE06": -0.36, "methods_agree_on_the_sign": "yes"}, "the wurtzite phase's last filled and first empty levels, in eV": {"HSE06": [0.04, -0.33]}}, "phases": {"wurtzite": {"search": "PET-MAD relaxed 51 starts, of which 51 kept this phase, and r²SCAN+rVV10 refined 2.", "r²SCAN+rVV10": {"a_A": 3.278, "c_A": 5.208, "c_over_a": 1.589, "mean_u": 0.3832, "least_and_most_buckling_of_a_column_A": [0.46, 0.69], "volume_per_cation_site_A3": 24.24, "by_element": {"Ga": {"coordination": 3.9, "bond_A": 1.955, "bader_charge_e": 1.65}, "Mg": {"coordination": 4.0, "bond_A": 2.063, "bader_charge_e": 1.7}, "Hf": {"coordination": 4.0, "bond_A": 2.042, "bader_charge_e": 2.33}, "N": {"coordination": 3.9, "bond_A": 1.985, "bader_charge_e": -1.77}}}, "r²SCAN": {"a_A": 3.285, "c_A": 5.224}, "PBEsol": {"a_A": 3.282, "c_A": 5.218}, "LDA": {"a_A": 3.252, "c_A": 5.17}, "gap_eV": {"r²SCAN+rVV10": 2.1, "r²SCAN": 2.1, "PBEsol": 1.63, "LDA": 1.81, "HSE06": 2.9}}, "layered hexagonal (held flat)": {"r²SCAN+rVV10": {"a_A": 3.428, "c_A": 4.572, "c_over_a": 1.334, "mean_u": 0.5, "least_and_most_buckling_of_a_column_A": [0.0, 0.0], "volume_per_cation_site_A3": 23.26, "by_element": {"Ga": {"coordination": 3.9, "bond_A": 1.984, "bader_charge_e": 1.68}, "Mg": {"coordination": 4.5, "bond_A": 2.111, "bader_charge_e": 1.71}, "Hf": {"coordination": 4.5, "bond_A": 2.09, "bader_charge_e": 2.36}, "N": {"coordination": 4.1, "bond_A": 2.021, "bader_charge_e": -1.8}}}, "r²SCAN": {"a_A": 3.431, "c_A": 4.598}, "PBEsol": {"a_A": 3.434, "c_A": 4.575}, "LDA": {"a_A": 3.404, "c_A": 4.531}, "gap_eV": {"r²SCAN+rVV10": 1.82, "r²SCAN": 1.81, "PBEsol": 1.38, "LDA": 1.58, "HSE06": 2.58}, "last_filled_and_first_empty_levels'_shifts_from_the_wurtzite_phase_eV": {"HSE06": [0.42, 0.1]}}, "rock salt": {"search": "PET-MAD relaxed 51 starts, of which 51 kept this phase, and r²SCAN+rVV10 refined 2.", "r²SCAN+rVV10": {"a_A": 4.302, "volume_per_cation_site_A3": 19.9, "by_element": {"Ga": {"coordination": 5.8, "bond_A": 2.125, "bader_charge_e": 1.72}, "Hf": {"coordination": 5.9, "bond_A": 2.171, "bader_charge_e": 2.42}, "Mg": {"coordination": 5.9, "bond_A": 2.191, "bader_charge_e": 1.72}, "N": {"coordination": 5.9, "bond_A": 2.144, "bader_charge_e": -1.84}}}, "r²SCAN": {"a_A": 4.312}, "PBEsol": {"a_A": 4.309}, "LDA": {"a_A": 4.27}, "gap_eV": {"r²SCAN+rVV10": 2.31, "r²SCAN": 2.28, "PBEsol": 1.73, "LDA": 1.8, "HSE06": 3.05}, "last_filled_and_first_empty_levels'_shifts_from_the_wurtzite_phase_eV": {"HSE06": [-0.05, 0.1]}}, "zinc blende": {"search": "PET-MAD relaxed 51 starts, of which 51 kept this phase, and r²SCAN+rVV10 refined 2.", "r²SCAN+rVV10": {"a_A": 4.597, "volume_per_cation_site_A3": 24.28, "by_element": {"Ga": {"coordination": 3.9, "bond_A": 1.957, "bader_charge_e": 1.63}, "Hf": {"coordination": 4.0, "bond_A": 2.04, "bader_charge_e": 2.3}, "Mg": {"coordination": 4.0, "bond_A": 2.063, "bader_charge_e": 1.69}, "N": {"coordination": 3.9, "bond_A": 1.986, "bader_charge_e": -1.75}}}, "r²SCAN": {"a_A": 4.607}, "PBEsol": {"a_A": 4.603}, "LDA": {"a_A": 4.561}, "gap_eV": {"r²SCAN+rVV10": 2.3, "r²SCAN": 2.3, "PBEsol": 1.82, "LDA": 2.02, "HSE06": 3.11}, "last_filled_and_first_empty_levels'_shifts_from_the_wurtzite_phase_eV": {"HSE06": [-0.32, -0.11]}}}, "r²SCAN+rVV10_structure_of_the_wurtzite_phase": {"cell_A": [[9.835, 0.0, 0.0], [0.0, 11.356, 0.0], [0.0, 0.0, 10.417]], "fractional_positions": {"Ga": "0.9941 0.0059 0.9971; 0.1683 0.2417 0.0015; 0.0034 0.1619 0.2501; 0.9951 0.0048 0.5027; 0.1633 0.2483 0.5034; 0.0002 0.1689 0.7495; 0.1689 0.4105 0.7476; 0.9946 0.6714 0.2563; 0.1634 0.9292 0.2519; 0.9977 0.4958 0.5116; 0.9919 0.6679 0.7457; 0.1674 0.9287 0.7503; 0.3289 0.1653 0.2557; 0.5025 0.4057 0.2549; 0.5041 0.2436 0.5080; 0.3368 0.4957 0.0030; 0.5057 0.7543 0.9904; 0.5029 0.9271 0.2550; 0.5112 0.7589 0.5090; 0.4978 0.9155 0.7510; 0.8321 0.2403 0.9952; 0.6672 0.1578 0.2550; 0.6683 0.9978 0.5033; 0.8330 0.2438 0.5052; 0.6672 0.1627 0.7454; 0.8276 0.4120 0.7472; 0.6600 0.5006 0.9919; 0.8337 0.9231 0.2528; 0.6719 0.4999 0.5100; 0.8307 0.7556 0.5060; 0.6688 0.6680 0.7520; 0.8355 0.9220 0.7538", "Mg": "0.1672 0.4084 0.2487; 0.3367 0.0012 0.9988; 0.3368 0.0048 0.4969; 0.3330 0.1620 0.7431; 0.5021 0.4151 0.7456; 0.3386 0.6658 0.7576; 0.6686 0.9952 0.9954; 0.8279 0.7586 0.9945", "Hf": "0.9984 0.4959 0.9887; 0.1576 0.7597 0.9897; 0.1648 0.7567 0.5076; 0.5009 0.2483 0.9950; 0.3340 0.6701 0.2328; 0.3339 0.4952 0.4962; 0.8351 0.4094 0.2505; 0.6701 0.6689 0.2467", "N": "0.9975 0.0012 0.1886; 0.1639 0.2398 0.1878; 0.9973 0.1675 0.4383; 0.1559 0.4165 0.4455; 0.9992 0.0050 0.6883; 0.1568 0.2522 0.6879; 0.0000 0.1716 0.9384; 0.1754 0.4122 0.9414; 0.9964 0.5083 0.1865; 0.1542 0.7572 0.1923; 0.9942 0.6626 0.4457; 0.1533 0.9205 0.4376; 0.9973 0.4987 0.7010; 0.1580 0.7540 0.7031; 0.9942 0.6640 0.9331; 0.1577 0.9278 0.9376; 0.3337 0.9998 0.2025; 0.5029 0.2446 0.1963; 0.3327 0.1816 0.4407; 0.5147 0.4128 0.4418; 0.3337 0.9881 0.6900; 0.5099 0.2449 0.6899; 0.3299 0.1721 0.9419; 0.4977 0.4222 0.9453; 0.3443 0.4945 0.1975; 0.5050 0.7605 0.1869; 0.3390 0.6727 0.4345; 0.5111 0.9131 0.4391; 0.3241 0.4977 0.6859; 0.5095 0.7491 0.6903; 0.3331 0.6645 0.9676; 0.4998 0.9087 0.9352; 0.6685 0.9994 0.1957; 0.8333 0.2400 0.1871; 0.6698 0.1643 0.4416; 0.8346 0.4145 0.4469; 0.6691 0.9978 0.6895; 0.8339 0.2490 0.6905; 0.6726 0.1675 0.9329; 0.8223 0.4096 0.9417; 0.6637 0.4936 0.1878; 0.8389 0.7562 0.1972; 0.6704 0.6650 0.4433; 0.8350 0.9172 0.4421; 0.6764 0.5056 0.6920; 0.8328 0.7535 0.6917; 0.6619 0.6615 0.9427; 0.8434 0.9231 0.9349"}}, "run_times": ["one phase's search with PET-MAD, and its r²SCAN+rVV10 relaxations in our DFT code, 6 runs (96 atoms): 96 to 246 s each on 8 vCPUs (AMD EPYC, Intel Xeon).", "one route's r²SCAN+rVV10 relaxations and elastic bands in our DFT code, with starts and steps from PET-MAD (96 atoms): 716 s on 8 vCPUs (AMD EPYC).", "r²SCAN+rVV10 single points in our DFT code, with a search for lower electronic states and Bader charges (96 atoms): 1,457 s on 8 vCPUs (Intel Xeon).", "the phases, bands and saddle relaxed again in r²SCAN, in our DFT code, with steps from PET-MAD (96 atoms): 774 s on 8 vCPUs (Intel Xeon).", "r²SCAN single points in our DFT code, with a search for lower electronic states (96 atoms): 398 s on 8 vCPUs (AMD EPYC).", "the phases, bands and saddle relaxed again in PBEsol, in our DFT code, with steps from PET-MAD (96 atoms): 581 s on 8 vCPUs (Intel Xeon).", "PBEsol single points in our DFT code, with a search for lower electronic states (96 atoms): 136 s on 8 vCPUs (Intel Xeon).", "the phases, bands and saddle relaxed again in LDA, in our DFT code, with steps from PET-MAD (96 atoms): 540 s on 8 vCPUs (Intel Xeon).", "LDA single points in our DFT code, with a search for lower electronic states (96 atoms): 203 s on 8 vCPUs (AMD EPYC 9755).", "HSE06 single points in our DFT code, with a search for lower electronic states (96 atoms): 2,195 s on 16 vCPUs (Intel Xeon)."]}